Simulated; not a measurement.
{"formula": "K3SiTe3", "space_group": "C2/m", "property": "lattice thermal conductivity", "of": {"temperature_K": 600}, "method": {"name": "the phonons' Boltzmann equation by relaxation times, with three-phonon and isotope scattering, and wave-like tunnelling between branches, on forces from r²SCAN+rVV10", "program": "The DFT code and phono3py 4.13, with our own scripts for the force constants", "known_error": "In our tests near 300 K, some in PBEsol, crystals that were too anharmonic for this method or had imaginary modes came out at 0.3 to 4 times the measured value."}, "notes": ["An element's sites are numbered in the order in which the structure lists them.", "Wavevectors q are in the reciprocal axes of the conventional cell. After ≡ comes the shortest equivalent one.", "The values leave out spin–orbit coupling.", "The remaining notes are on the crystal's structure and ground state.", "The gap in r²SCAN+rVV10 is typically 20 to 30% too narrow, by our tests."], "caution": "Some of these results are doubtful; see the notes after them.", "values": {"conductivity_W_per_m_K": null}, "structure": {"cell": {"a": 9.602, "b": 13.567, "c": 8.82, "beta": 116.99}, "sites": [["K", "4e", 0.25, 0.25, 0], ["K", "4h", 0, 0.1579, 0.5], ["K", "4i", 0.2923, 0, 0.3249], ["Si", "4i", 0.3921, 0, 0.8605], ["Te", "4i", 0.1361, 0, 0.8783], ["Te", "8j", 0.0977, 0.3483, 0.2983]], "relaxed_in": "r²SCAN+rVV10", "starting_structure": "a measured one from the Crystallography Open Database"}, "ground_state": {"method": "r²SCAN+rVV10", "program": "dft", "energy_above_hull_meV_per_atom": 0, "magnetic_order": "none"}, "notes_on_the_results": {"notes": ["The conductivity isn't settled, since the fitted force constants give imaginary phonons, among them one of 3i cm⁻¹ at q = (1, 0, 1/2) ≡ (0, 1, 1/2) (in the Brillouin zone of C2/m), with 61% of its kinetic energy on Te (57% on Te2) and 38% on K (20% on K3 and 18% on K1), which may be the fit's error or a real instability.", "With the imaginary modes simply left out, phono3py gives 0.30 W/(m K) at 600 K, as a mean over directions, with principal values from 0.26 to 0.38. That is by relaxation times and tunnelling, and without four-phonon scattering. It may be far off, and counts as no value. In our test in DFT, five real crystals with modes of up to 110i cm⁻¹ came out at 0.3 to 1.9 times their measured conductivities.", "In its harmonic spectrum, by frozen waves, a mode at Γ or on the zone's boundary is too soft, beside the calculation's noise, to be sure of its frequency or that it's real."]}, "run_times": {"this_property": ["Drawing of randomly displaced supercells: 2 s on 4 vCPUs (Intel Xeon).", "r²SCAN+rVV10 single point, 98 runs: from 15 s (56 atoms, 2 k-points) to 5.3 min (70 atoms, 4 k-points) on 4 vCPUs, summing to 95 min.", "r²SCAN+rVV10 single point, 2 runs (70 atoms, 12 k-points): 30 to 41 s each on 16 vCPUs (AMD EPYC).", "r²SCAN+rVV10 single point, 4 runs (70 atoms, 4 k-points): 3 s each on one H100 GPU, summing to 12 s.", "r²SCAN DFPT permittivity and Born charges with their ground state (14 atoms, 36 k-points, further k-points of its own for the field's response): 5 s on one H100 GPU.", "phono3py, harmonic phonons, after a fit of force constants to given forces (14 atoms, 630 q-points): 70 s on 16 vCPUs (Intel Xeon).", "phono3py, phonon Boltzmann transport by relaxation times with three-phonon scattering, after a fit of force constants to given forces (14 atoms, 630 q-points): 5.2 min on 16 vCPUs (AMD EPYC).", "Together these used 8.3 vCPU-hours and 17 s of an H100."]}}